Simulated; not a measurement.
{"formula": "BaCdV2O7", "space_group": "Pnma", "property": "band gap", "method": {"name": "HSE06, without phonons or spin–orbit coupling, but for the values that name the coupling", "program": "dft"}, "structure": {"cell": {"a": 15.404, "b": 5.699, "c": 7.437}, "sites": [["Ba", "4c", 0.2133, 0.25, 0.1425], ["Cd", "4c", 0.4489, 0.25, 0.3823], ["V", "4c", 0.1413, 0.25, 0.6656], ["V", "4c", 0.44, 0.25, 0.8022], ["O", "4c", 0.0354, 0.25, 0.5607], ["O", "4c", 0.2231, 0.25, 0.5214], ["O", "4c", 0.3492, 0.25, 0.9178], ["O", "8d", 0.0578, 0.5108, 0.1615], ["O", "8d", 0.1509, 0.0111, 0.8005]], "relaxed_in": "r²SCAN", "starting_structure": "a calculated one from the Materials Project"}, "values": {"band_gap_eV": 4.72, "gap_type": "direct", "valence_top_at": "Γ", "conduction_bottom_at": "Γ", "least_direct_gap_eV": 4.72, "band_gap_with_spin_orbit_eV": 4.72}, "ground_state": {"method": "r²SCAN", "program": "dft", "energy_above_hull_meV_per_atom": 2, "band_gap_eV": 3.52, "magnetic_order": "none"}, "notes_on_the_results": {"notes": ["Spin–orbit coupling doesn't change the gap in r²SCAN on this structure, and so is taken not to change HSE06's."], "on_the_method": {"known_error": "In our tests on 35 oxides of early transition metals to which it gave over 4 eV, HSE06's gap was always wider than the measured one, mostly an edge of absorption, by 1.0 eV on average."}}, "run_times": {"this_property": ["HSE06 single point with band energies (44 atoms, 8 k-points, bands at 4 k-points): 26 s on 16 vCPUs (AMD EPYC).", "r²SCAN+SOC single point with band energies (44 atoms, 18 k-points, with a search for the band edges over many further k-points): 73 s on 16 vCPUs (Intel Xeon).", "Together these used 26 vCPU-minutes.", "Of these, the runs added for a study of the band edges with spin–orbit coupling (methods run: r²SCAN+SOC) used 19 vCPU-minutes.", "A calculation may also rest on runs that weren't added for it."]}}